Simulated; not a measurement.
{"subject": "Segregation of C to the coincidence interface of Ru(0001) with bcc Ta(110)", "series": ["Guests at the coincidence interface of Ru(0001) with bcc Ta(110), in which the guest changes", "C at the interfaces of Ru (hcp), in which the other material or the faces that meet changes"], "method": "Plane-wave PAW r²SCAN, at a cutoff of 450 eV, with no spin–orbit coupling, zero-point energy or entropy. The periodic cell has 124 sites and one guest for every 0.76 nm² of the interface, 8.1 Å from its images. Its size is fixed, and its second interface, whose atoms are held, is 15.1 Å away across the Ru. The learned potential PET-MAD proposed forms at the interface from 72 starts. r²SCAN relaxed 7 of those forms, mostly the likeliest to be lowest. The perfect crystal, in a cell of 96 sites, was searched likewise. The starts had the guest both on sites and in holes, and an atom that it replaces goes to the perfect crystal. A guest beside a vacancy wasn't tried, and a large one may lie lower there. Nor was it tried on the sites of the Ta or inside that, where it may lie lower. Relaxations ran to 0.015 eV/Å, looser than the program's default, on 5 k-points with a Gaussian smearing of 0.25 eV. Each energy is a single point on 31 k-points, at a smearing of 0.15 eV, with a search for lower electronic states, extrapolated to no smearing. In those the program solves a few k-points and interpolates to the rest, which isn't its default, and the search's trials take a coarser mesh. The other cells' meshes are about as dense. The other methods are such single points on r²SCAN's lowest structures, scaled to their own volume of Ru: PBEsol (390 eV, lengths × 0.9954) and RPBE (390 eV, lengths × 1.0116). Neighbours are an element's atoms up to 1.25 times as far as its nearest. A segregation energy is a form's energy less that of the guest's lowest form in the perfect crystal, so a negative one means that the interface binds it. Whether the guest would dissolve or precipitate isn't tested.", "known_errors": "In our tests on 6 cases at interfaces, twice the area moved the lowest segregation energy by 0.04 eV on average (8% of the mean size, and at most 0.11 eV), and the change in the work of separation by 0.07 eV on average (8% of the mean size, and at most 0.18 eV). Harder searches on other potentials found a form over 0.05 eV lower, in the bulk or at the interface, in none of 20 random cases, and on the faces in 4 of 20. None of those tests had a compound wire or SiO2. ", "lab_check": "Too few measurements could be compared to pass or fail our segregation energies at interfaces. Against the only one, a loosely measured enthalpy at Al's interface with Al₂O₃, r²SCAN bound the guest too weakly, by 57% of the measured size.", "clean_interface": {"method": "r²SCAN", "surface_cells_of_wire_and_partner": [6, 5], "angle_between_their_shortest_lattice_vectors_deg": 19.5, "wire_strain_percent": 0, "partner_principal_strains_percent": [0.2, -1.8], "wire_thickness_A": 15.1, "partner_thickness_A": 9.4, "wire_atoms_in_a_full_layer": 12, "wire_atoms_added_at_the_interface": 0, "wires_outer_layers": [{"atoms": 12, "spacing_from_the_partners_first_layer_A": 2.3}], "pairs_across_the_interface": {"Ru-Ta": {"shortest_A": 2.49, "within_3.79_A": {"pairs_per_nm2": 57.9, "mean_A": 3.06}}}, "work_of_separation_J_m2": 5.22, "work_of_parting_one_layer_within_the_wire_J_m2": 4.83, "found_by": "learned potentials' searches over translations and the number of the wire's atoms, with the lowest forms relaxed in r²SCAN. The orientation and termination were chosen, and the interface was kept sharp."}, "in_the_perfect_crystal": [{"form": "interstitial", "r²SCAN": {"nearest_site_of_the_clean_cell_A": 1.89, "guest_to_neighbours_A": {"Ru": [2.0, 2.0, 2.0, 2.0, 2.0, 2.0]}, "guest_Voronoi_volume_A3": 8.0, "largest_move_of_the_host_A": 0.11, "guest_Bader_charge_e": -0.9}}, {"form": "off its site, with one Ru site left empty 1.6 Å away", "r²SCAN": {"site_without_the_guest": {"neighbours": "12 Ru at a mean 2.67 Å", "Voronoi_volume_A3": 13.5}, "guest_off_that_site_A": 1.59, "guest_to_neighbours_A": {"Ru": [1.97, 1.97, 1.97, 1.98, 2.2]}, "guest_Voronoi_volume_A3": 11.5, "largest_move_of_the_host_A": 0.08, "guest_Bader_charge_e": -0.76, "above_the_lowest_eV": 1.9}}], "at_the_interface": [{"form": "interstitial, 1.2 Å from the plane, towards the Ta", "such_places_per_nm2": 2.63, "r²SCAN": {"nearest_site_of_the_clean_cell_A": 1.67, "guest_to_neighbours_A": {"Ta": [2.03, 2.06, 2.16, 2.16, 2.23], "Ru": [2.46]}, "guest_Voronoi_volume_A3": 10.4, "largest_move_of_the_host_A": 0.36, "guest_Bader_charge_e": -1.81, "segregation_energy_eV": -1.82}}, {"form": "interstitial, 1.2 Å from the plane, towards the Ta", "such_places_per_nm2": 2.63, "r²SCAN": {"nearest_site_of_the_clean_cell_A": 1.66, "guest_to_neighbours_A": {"Ta": [2.03, 2.05, 2.15, 2.16, 2.24], "Ru": [2.33]}, "guest_Voronoi_volume_A3": 10.1, "largest_move_of_the_host_A": 0.4, "guest_Bader_charge_e": -1.83, "segregation_energy_eV": -1.81}}, {"form": "interstitial, 1.2 Å from the plane, towards the Ta", "such_places_per_nm2": 2.63, "r²SCAN": {"nearest_site_of_the_clean_cell_A": 1.63, "guest_to_neighbours_A": {"Ta": [2.03, 2.05, 2.16, 2.17, 2.25], "Ru": [2.29]}, "guest_Voronoi_volume_A3": 10.1, "largest_move_of_the_host_A": 0.42, "guest_Bader_charge_e": -1.83, "segregation_energy_eV": -1.78}}, {"form": "interstitial, on the plane", "such_places_per_nm2": 2.63, "r²SCAN": {"nearest_site_of_the_clean_cell_A": 1.82, "guest_to_neighbours_A": {"Ru": [1.97, 1.99, 2.06], "Ta": [2.13, 2.17, 2.24]}, "guest_Voronoi_volume_A3": 9.4, "largest_move_of_the_host_A": 0.21, "guest_Bader_charge_e": -1.33, "segregation_energy_eV": -1.7}}, {"form": "interstitial, on the plane", "such_places_per_nm2": 2.63, "r²SCAN": {"nearest_site_of_the_clean_cell_A": 1.73, "guest_to_neighbours_A": {"Ru": [1.97, 2.0, 2.06], "Ta": [2.12, 2.19, 2.28]}, "guest_Voronoi_volume_A3": 9.7, "largest_move_of_the_host_A": 0.31, "guest_Bader_charge_e": -1.3, "segregation_energy_eV": -1.66}}, {"form": "interstitial, on the plane", "such_places_per_nm2": 2.63, "r²SCAN": {"nearest_site_of_the_clean_cell_A": 1.63, "guest_to_neighbours_A": {"Ru": [1.95, 2.08, 2.08], "Ta": [2.08, 2.28, 2.29]}, "guest_Voronoi_volume_A3": 9.8, "largest_move_of_the_host_A": 0.32, "guest_Bader_charge_e": -1.31, "segregation_energy_eV": -1.55}}], "lowest_form": {"segregation_energy_eV": {"r²SCAN": -1.82, "PBEsol": -1.69, "RPBE": -1.61}, "agreement": "The methods agree on the sign. In r²SCAN, PBEsol and RPBE the interface binds the guest. They span 0.21 eV, or 12% of the largest."}, "cohesion": {"method": "The cell is parted between its two materials by 13 Å of vacuum, with a dipole correction, and relaxed. The change in the work of separation is the guest's energy on the faces less that in its lowest form at the interface (Rice and Wang's measure), so a positive one strengthens it and a negative one embrittles it. This is ideal brittle parting, with no plasticity, and it matters only as far as the guest gathers there. r²SCAN relaxed 2 of the potential's forms on the faces. The two materials stay joined at the cell's second interface.", "lab_check": "This sort missed its lab check, of the sign of a guest's effect on adhesion. With the guest in the lowest form that counted on either face, r²SCAN (in some cases r²SCAN+rVV10) had the right sign in 12 of 13 cases where it lowers a measured adhesion, and in 6 of 11 where it raises one (3 of 11 before we found values on oxides' faces unsound, and stopped counting them). With the guest kept on the wire's face those were 9 of 13 and 9 of 11. Most of the measurements are loose, and a bare face can be far more reactive than a real one.", "doubts": ["Some of these results are doubtful; see the notes after them."], "with_the_guest_on_the_face_of_the_wire": {"form": "added, 1.0 Å beyond the outermost plane of the face of Ru", "r²SCAN": {"guest_to_neighbours_A": {"Ru": [1.92, 1.92, 1.92]}, "largest_move_of_the_host_A": 0.12, "guest_Bader_charge_e": -0.68, "change_in_work_function_eV": 0.18, "segregation_energy_eV": -1.7}, "change_in_work_of_separation_eV_per_guest": {"r²SCAN": 0.12, "PBEsol": 0.14, "RPBE": 0.09}, "at_this_coverage": {"r²SCAN": {"J_m2": 0.03, "percent_of_the_clean_work": 0.5}}, "agreement": "The methods agree on the sign. In r²SCAN, PBEsol and RPBE it raises the work of this parting, which isn't the easiest. They span 0.05 eV, or 36% of the largest."}, "with_the_guest_on_the_face_of_the_other_material": {"form": "added, 0.3 Å beyond the outermost plane of the face of Ta", "r²SCAN": {"guest_to_neighbours_A": {"Ta": [2.04, 2.04, 2.2, 2.2, 2.52]}, "largest_move_of_the_host_A": 0.39, "guest_Bader_charge_e": -1.83, "change_in_work_function_eV": -0.05, "segregation_energy_eV": -2.96}, "change_in_work_of_separation_eV_per_guest": {"r²SCAN": -1.14, "PBEsol": -0.93, "RPBE": -1.04}, "at_this_coverage": {"r²SCAN": {"J_m2": -0.24, "percent_of_the_clean_work": -4.6}}, "agreement": "The methods agree on the sign. In r²SCAN, PBEsol and RPBE it lowers the work of separation of the interface. They span 0.21 eV, or 18% of the largest."}, "notes_on_the_results": {"doubts": ["The clean Ru parts more easily within itself, so this isn't where the joint would break, and its own atoms may also gain by staying on the other face."]}}, "structure": {"about": "The lowest form at the interface, relaxed in r²SCAN, in Å, from the guest outwards. The interface is normal to z.", "cell": [[-4.056, 7.026, 0.0], [-6.76, -7.026, 0.0], [-0.544, -0.341, 24.447]], "atoms": "C 0.00 0.00 0.00; Ta -1.84 0.85 -0.12; Ta 1.85 -0.89 -0.18; Ta 1.02 1.90 -0.13; Ta -0.83 -1.99 -0.13; Ta 0.05 -0.01 2.23; Ru -0.69 0.21 -2.35; Ru 1.95 0.32 -2.47; Ru 0.58 -2.16 -2.41; Ta -2.39 -1.40 2.27; Ta -0.47 2.78 2.28; Ta 0.62 -2.79 2.29; Ta 2.51 1.39 2.28; Ru 0.49 2.72 -2.43; Ru -2.24 -2.04 -2.38; Ta -1.93 3.50 -0.08; Ta 3.94 0.80 -0.07; Ta -2.97 1.43 2.34; Ta -3.99 -0.75 -0.11; Ta 3.10 -1.44 2.30; Ru -2.22 2.56 -2.44; Ru -3.50 0.33 -2.43; Ru 3.20 -2.06 -2.43; Ru 0.53 1.06 -4.54; Ru 3.18 2.55 -2.39; Ru -0.83 -1.30 -4.52; Ta -3.29 -3.46 -0.10; Ta 0.50 4.85 -0.12; Ta -1.41 0.69 4.63; Ta 1.56 -0.70 4.62; Ta -0.37 -4.93 -0.08; Ru -0.89 -4.33 -2.45; Ru 1.87 -1.29 -4.55; Ta -1.83 -4.20 2.28; Ta -0.85 -2.10 4.59; Ru -2.14 1.02 -4.54; Ta 1.01 2.09 4.60; Ta 1.96 4.21 2.26; Ru 4.71 0.19 -2.38; Ru 3.27 1.03 -4.56; Ru -0.85 3.39 -4.56; Ru 1.91 4.90 -2.43; Ta -5.37 0.01 2.31; Ru 0.51 -3.65 -4.56; Ru -3.54 -1.28 -4.55; Ru 1.87 3.38 -4.56; Ta -3.85 -0.68 4.62; Ta -1.94 3.51 4.62; Ta 4.00 0.68 4.62; Ru -2.21 -3.62 -4.55; Ta -3.30 -3.51 4.60; Ru -0.82 0.26 -6.65; Ta 0.51 4.90 4.60; Ta -0.36 -4.90 4.62; Ru 1.88 0.27 -6.65; Ru 0.52 -2.08 -6.65; Ta 0.07 0.02 6.99; Ru 0.52 2.61 -6.66; Ru -2.18 -2.07 -6.65; Ru 0.53 5.72 -4.55; Ru -2.19 2.60 -6.66; Ta -2.29 -1.39 6.98; Ta 2.49 1.35 6.97; Ru -3.53 0.27 -6.65; Ta 0.71 -2.85 6.94; Ru -0.83 -5.97 -4.55; Ta -0.53 2.86 6.97; Ta -2.92 1.35 6.97; Ru 3.22 -2.07 -6.65; Ta 3.12 -1.39 6.98; Ru 3.22 2.60 -6.66; Ru -0.84 -4.41 -6.66; Ru 4.59 0.26 -6.66; Ta -1.88 -4.16 6.97; Ta 2.06 4.18 6.94; Ru 1.88 4.95 -6.66; Ta -5.34 0.02 6.99; Ru 0.52 1.04 -8.80; Ru -0.84 -1.30 -8.79; Ru 1.87 -1.30 -8.79; Ru -2.19 1.04 -8.79; Ru 1.35 -0.14 9.25; Ru -1.43 -0.03 9.27; Ru 3.22 1.04 -8.80; Ru -0.84 3.38 -8.80; Ru -0.15 -2.37 9.23; Ru 0.52 -3.64 -8.80; Ru 0.06 2.19 9.30; Ru -3.54 -1.30 -8.79; Ru 1.87 3.39 -8.80; Ru -2.19 -3.64 -8.80; Ru -2.70 2.35 9.27; Ru 2.70 2.35 9.27; Ru 2.61 -2.47 9.27; Ru -2.80 -2.47 9.27; Ru 3.98 -0.03 9.27; Ru -4.06 -0.14 9.25; Ru 1.21 4.66 9.23; Ru 0.51 5.73 -8.80; Ru -1.30 -4.83 9.30; Ru -0.83 -5.98 -8.80; Ru -0.84 0.26 -10.94; Ru 1.87 0.26 -10.94; Ru 0.50 -2.07 -10.93; Ru 0.52 2.60 -10.93; Ru -2.20 -2.08 -10.94; Ru -0.03 0.68 11.41; Ru -2.19 2.61 -10.94; Ru -3.54 0.26 -10.94; Ru 3.21 -2.08 -10.94; Ru 1.30 -1.65 11.40; Ru -1.41 -1.63 11.40; Ru 3.22 2.61 -10.94; Ru 2.66 0.72 11.40; Ru -2.75 0.72 11.40; Ru -0.83 -4.43 -10.93; Ru 4.57 0.27 -10.94; Ru 1.32 3.06 11.41; Ru -1.36 3.03 11.43; Ru -0.03 -3.97 11.41; Ru 1.86 4.96 -10.94; Ru -4.11 -1.65 11.40; Ru -2.71 -3.99 11.42; Ru -0.06 5.40 11.40; Ru -1.38 -6.34 11.41"}, "run_times": ["relaxations with the learned potential PET-MAD, which propose the guest's sites, 3 runs (96 to 124 atoms): 98 to 331 s each on 16 vCPUs (AMD EPYC).", "r²SCAN relaxation, 12 runs (96 to 125 atoms): 79 to 1,360 s each on 8 vCPUs (AMD EPYC, Intel Xeon).", "r²SCAN single point, with a search for lower electronic states, in the DFT code, 3 runs (96 to 97 atoms): 659 to 992 s each on 8 vCPUs (AMD EPYC, Intel Xeon).", "PBEsol stresses of the perfect crystal, for its lattice, in the DFT code (2 atoms): 13 s on 16 vCPUs (AMD EPYC).", "PBEsol single point, with a search for lower electronic states, in the DFT code, 2 runs (96 to 97 atoms): 377 to 459 s each on 8 vCPUs (AMD EPYC).", "RPBE stresses of the perfect crystal, for its lattice, in the DFT code (2 atoms): 13 s on 16 vCPUs (AMD EPYC).", "RPBE single point, with a search for lower electronic states, in the DFT code, 2 runs (96 to 97 atoms): 478 to 1,149 s each on 8 vCPUs (AMD EPYC, Intel Xeon).", "r²SCAN single point, with a search for lower electronic states, in the DFT code (124 atoms): 1,109 s on 16 vCPUs (Intel Xeon).", "r²SCAN single point, with a search for lower electronic states, in the DFT code, 9 runs (124 to 125 atoms): 44 to 74 s each on one H200.", "PBEsol single point, with a search for lower electronic states, in the DFT code, 5 runs (124 to 125 atoms): 24 to 33 s each on one H200.", "RPBE single point, with a search for lower electronic states, in the DFT code, 5 runs (124 to 125 atoms): 23 to 32 s each on one H200.", "r²SCAN relaxation, in which at least one calculation stopped for want of memory, 4 runs: 681 to 1,045 s each on 8 vCPUs (AMD EPYC, Intel Xeon).", "r²SCAN relaxation, 4 runs (124 to 125 atoms): 16 to 18 s each on one H200."]}